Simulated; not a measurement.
{"formula": "Zr2FeRu5B2", "space_group": "P4/mbm", "property": "magnetocrystalline anisotropy and orbital moments", "method": {"name": "r²SCAN with spin–orbit coupling, in the projected form, by second variation, summed by tetrahedra, without the spins' canting", "program": "dft", "known_error": "On 20 ferromagnetic metals in our tests, given their measured structures and orders, it had the measured easy direction for 16 and the anisotropy constant within a factor of two for 10, but another order can reverse its sign. r²SCAN has no unique form for spins that can tilt. On 60 random magnets with small cells, in the DFT code but with smearing, older PAW data and coarser k-meshes, the spin–orbit part in its multicollinear form, which we trust less, differed from the projected form's by a median of 21%, and had the other sign for 6."}, "notes": ["The anisotropy is for 0 K, and includes the dipolar energy. We haven't tested the orbital moments against measurements.", "An element's sites are numbered as they come in the structure.", "The remaining notes are on the crystal's structure and ground state.", "r²SCAN can give a metal moments that are too large, or that the real one lacks, and can choose the wrong order."], "values": {"anisotropy_constant_MJ_per_m3": -0.42, "anisotropy_energy_meV_per_magnetic_atom": -0.34, "easy_plane_at_right_angles_to": "c", "direction_is_clear_of_the_k_point_error": true, "orbital_moments_μB": {"spins along c": {"Fe": 0.057}, "spins along a": {"Fe": 0.058}}}, "structure": {"cell": {"a": 9.285, "c": 3.065}, "sites": [["Zr", "4g", 0.1756, 0.6756, 0], ["Fe", "2a", 0, 0, 0], ["Ru", "2c", 0, 0.5, 0.5], ["Ru", "8j", 0.0706, 0.214, 0.5], ["B", "4g", 0.3757, 0.8757, 0]], "relaxed_in": "r²SCAN", "starting_structure": "a calculated one from the Materials Project"}, "ground_state": {"method": "r²SCAN", "program": "dft", "energy_above_hull_meV_per_atom": 0, "magnetic_order": "antiferromagnetic"}, "notes_on_the_results": {"notes": ["In the calculated order, spins are parallel out to 6.13 Å, and opposed in all of the Fe–Fe pairs at 6.57 Å and in all at 7.25 Å. The real crystal's pattern can be another.", "Spin–orbit coupling is added to the collinear state by second variation. In r²SCAN the spin moments within atomic spheres are Fe ±3.11, Ru2 ±0.13 μB.", "The spins lie in the plane at right angles to c. Along c they cost 0.344 meV per magnetic atom more, so K = −0.42 MJ/m³, to within about 0.06 from the k-points and how they are summed.", "In meV per magnetic atom, the energy along a less that along c is made of −0.314 from spin–orbit coupling in second variation with smearing, −0.093 from removing the smearing and +0.062 from the dipolar fields between the atoms (without a sample's shape). Half the change in each element's spin–orbit energy is Zr +0.008, Fe −0.163, Ru −0.153, B +0.000. That splits what two elements cause together equally between them, and would add up to the first part if second order were exact.", "Orbital moments are means over a site's atoms, projected on orthogonalised (Löwdin) atomic orbitals, in second variation, and positive where parallel to the atom's spin.", "The dipolar part is summed over the spin density of the run without spin–orbit coupling. It leaves out each atom's field on itself, taking an atom to be all the points that lie nearest to it.", "In its projected form, r²SCAN sees the spin density only along the direction that is being tested, so a tilt of the spins away from that direction has no exchange field. Symmetry lets the spins cant when they lie along some of these directions. The projected form leaves out the energy of that canting, which can exceed the whole anisotropy, and reverse its sign.", "The finest k-mesh has 4,374 points. The directions' energies are summed on it by tetrahedra, which have no smearing but converge more slowly with the k-mesh. The density, the spin and orbital moments and the elements' shares have a Gaussian smearing of 0.1 eV. The PAW data and the cutoff, of 561 eV, are the defaults of the DFT code."]}, "run_times": {"this_property": ["r²SCAN single point (20 atoms, 162 k-points, spin-polarised): 33 s on 8 vCPUs (Intel Xeon).", "NumPy and SciPy, dipolar sum over the spin density: 12 s on 8 vCPUs (Intel Xeon).", "r²SCAN single point with force-theorem magnetic anisotropy, continued from the converged state, 2 runs (20 atoms, 162 k-points, spin-polarised): 8.9 min (1,296-point k-mesh for the non-self-consistent bands) and 30 min (4,374-point k-mesh for the non-self-consistent bands) on 8 vCPUs (Intel Xeon).", "Together these used 5.3 vCPU-hours."]}}